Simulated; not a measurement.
{"film": "amorphous La₂Si₂O₇", "guest": "Pd", "method": "Plane-wave PAW DFT in our DFT code, at Γ, in fixed periodic cells with one added atom of the guest. Many starts were proposed by a learned potential, and r²SCAN found every structure here, with a cutoff of 330 eV, coarse grids and a held total spin. Energies are single points at those structures, with a free spin and the program's search for lower electronic states, in r²SCAN, r²SCAN+rVV10 and PBEsol at 570 eV, and in HSE06 and DD-PBE0 at 510 eV. (The cutoffs are smooth, and the program's warnings quote their upper ends, 10% higher.) Another method may prefer another site, spin or path than r²SCAN's. DD-PBE0 is PBE0 with 1/ε∞ of exact exchange, here 0.31. A full shell with a wide gap was tested for a magnetic state only in r²SCAN. There is no spin–orbit coupling, and no thermal or zero-point term. A cell's highest filled and lowest empty Kohn–Sham levels are given where they lie at the guest, shifted for its images, which can put them outside the gap.", "cells": "The film is modelled by 6 periodic cells, with no surface, which were chosen from 8 for a low energy, a wide gap and few dangling bonds. First the learned potential PET-MAD-S 1.6 quenched them from the melt at a median rate of about 70 K/ps, with springs to keep hot anions from pairing. r²SCAN, in an earlier build of our DFT code, then aged each by keeping whichever of over 100 local disturbances lowered it, and r²SCAN+rVV10 relaxed it to zero stress. This record uses 2 of them.", "check_against_measurements": "We found no measured energy of solution or charge level to check these against. Ten ions' bonds in silica, two silicate glasses and As₂Se₃ were a mean of 3.7% from those in X-ray absorption, and mostly too long, which missed our mark of 3%. The measured ions have compensating charges nearby, which these lack, and six are in a glass of another composition.", "known_errors": "Cells scatter by a median 0.14 eV, and in 10 trials another seed's first search moved the stablest energy by a mean of 0.15 eV (each about 6% of a typical one), and at worst by 0.65 eV. In cells four times as large, 9 energies at charge +1 moved by a mean of 0.02 eV (about 1%), 16 at +2 by 0.10 eV (2%), and 10 at higher charges by 0.25 eV (5%), and at worst by 0.53 eV. About a tenth of charged sites have a potential that is centred away from the guest, and can be further off. VASP's r²SCAN, at the same structures, differed from 21 energies of solution by a mean of 0.04 eV (1.5%). A search twice as hard found a site over 0.1 eV lower for 16 of 81 charges, and ended that much higher for 3. Real films have rarer and deeper sites, and other defects, than a few small cells do, and their density may differ.", "film_alone": {"atoms_in_a_cell": {"La": 20, "O": 70, "Si": 20}, "density_g_per_cm3": 4.71, "r²SCAN_permittivity_at_Γ_as_a_median_of_three_cells": {"static": 13.55, "optical": 3.24}, "gap_at_Γ_eV": {"r²SCAN": 4.78, "r²SCAN+rVV10": 4.72, "PBEsol": 4.19, "HSE06": 6.01, "DD-PBE0": 7.32}}, "definitions": "An energy of solution is that of moving one atom from its own crystal (fcc Pd, relaxed in each semilocal method on a dense mesh), or from the vacuum, to the lowest site found in a cell. Any electrons go to or from the middle of that method's gap. A real contact sets another Fermi level, and each eV higher adds the charge × 1 eV, so a negative energy needn't mean that the metal dissolves. A charge is the whole cell's, and needn't be the guest's oxidation state. Its images are corrected by Kumagai and Oba's scheme. Charges from −1 to +2 were tried. A learned potential relaxed over 100 starts in a cell, in its voids and its bonds, and at each charge r²SCAN relaxed the lowest few and some others. In cell 1 r²SCAN also started from low sites found there for W and Mg. In cell 2 r²SCAN also started from low sites found there for Mn, Pt and Au. The guest replaces no atom, so a slow reaction with the film could end lower. A charge has values only if r²SCAN leaves no loose electron, hole or spin in the film in at least half of the cells, though the film's own bonds may take up or give a pair of electrons. A level under 0 or over the gap lies in a band. Two of the film's atoms count as bonded up to 0.33 Å over their covalent radii's sum, unless both are Si, Ge, B or P and they share two or more N, O or C neighbours. A bond is listed as broken or made only if their distance also changes by over 0.5 Å, and a metal's contacts with metals, Si or Ge aren't listed.", "stablest_charge_at_mid-gap": {"r²SCAN": "0", "r²SCAN+rVV10": "0", "PBEsol": "0", "HSE06": "+1", "DD-PBE0": "+1"}, "its_mean_energy_of_solution_eV": {"from_its_crystal": {"r²SCAN+rVV10": 1.29, "PBEsol": 1.38}, "from_the_free_atom": {"r²SCAN": -2.7, "r²SCAN+rVV10": -3.15, "PBEsol": -3.07, "HSE06": -1.72, "DD-PBE0": -1.85}}, "references'_moments_μB": {"an_atom_of_its_crystal": {"r²SCAN": 0.4, "r²SCAN+rVV10": 0.4, "PBEsol": 0.2}}, "mean_charge_levels_over_the_valence_edge_eV": {"r²SCAN": {"+2/+1": 1.7, "+1/0": 2.24, "0/−1": 3.7}, "r²SCAN+rVV10": {"+2/+1": 1.71, "+1/0": 2.26, "0/−1": 3.66}, "PBEsol": {"+2/0": 1.65, "0/−1": 3.59}, "HSE06": {"+2/+1": 2.36, "+1/0": 3.02, "0/−1": 4.66}, "DD-PBE0": {"+2/+1": 3.04, "+1/0": 3.88, "0/−1": 5.43}}, "methods_agree_on": {"the_stablest_charge": false, "the_sign_from_its_crystal": true, "the_sign_from_the_free_atom": true}, "by_charge": {"−1": {"mean_from_its_crystal_eV": {"r²SCAN": 2.7, "r²SCAN+rVV10": 2.59, "PBEsol": 2.87}, "mean_from_the_free_atom_eV": {"r²SCAN": -1.4, "r²SCAN+rVV10": -1.85, "PBEsol": -1.57, "HSE06": -0.05, "DD-PBE0": 0.14}, "r²SCAN_lowest_sites": {"cell 1": {"charge_correction_in_that_eV": 0.09, "film's_bonds_changed": {"broken": {"La–O": 41, "Si–O": 3}, "made": {"La–O": 35, "Si–O": 2}}, "neighbours_Å": "O 2.13, Si 2.26, O 2.32", "guest's_Bader_charge_e": -0.25, "cell's_moment_μB": 1.0, "guest's_Hirshfeld_moment_μB": 0.51, "highest_filled_level": {"over_the_film's_valence_edge_eV": 2.9, "share_on_the_guest": 0.44}, "lowest_empty_level": {"over_the_film's_valence_edge_eV": 3.91, "share_on_the_guest": 0.49}}, "cell 2": {"from_its_crystal_eV": 2.99, "charge_correction_in_that_eV": 0.14, "film's_bonds_changed": {"broken": {"La–O": 1, "Si–O": 1}, "made": {"La–O": 2}}, "guest's_Bader_charge_e": -0.33, "cell's_moment_μB": 1.0, "guest's_Hirshfeld_moment_μB": 0.5, "highest_filled_level": {"over_the_film's_valence_edge_eV": 2.23, "share_on_the_guest": 0.45}, "lowest_empty_level": {"over_the_film's_valence_edge_eV": 3.12, "share_on_the_guest": 0.51}}}}, "0": {"mean_from_its_crystal_eV": {"r²SCAN+rVV10": 1.29, "PBEsol": 1.38}, "mean_from_the_free_atom_eV": {"r²SCAN": -2.7, "r²SCAN+rVV10": -3.15, "PBEsol": -3.07, "HSE06": -1.7, "DD-PBE0": -1.63}, "r²SCAN_lowest_sites": {"cell 1": {"film's_bonds_changed": {"broken": {"La–O": 2}, "made": {"La–O": 2}}, "neighbours_Å": "O 2.00, O 2.04, La 2.74", "guest's_Bader_charge_e": 0.02, "cell's_moment_μB": 0, "highest_filled_level": {"over_the_film's_valence_edge_eV": 1.66, "share_on_the_guest": 0.7}}, "cell 2": {"from_its_crystal_eV": 1.29, "film's_bonds_changed": {"broken": {"La–O": 7}, "made": {"La–O": 7}}, "neighbours_Å": "O 2.03, O 2.10, La 2.85", "guest's_Bader_charge_e": -0.03, "cell's_moment_μB": 0, "highest_filled_level": {"over_the_film's_valence_edge_eV": 1.38, "share_on_the_guest": 0.7}}}}}, "doubts": ["Some of these results are doubtful; see the notes after them."], "notes_on_the_results": {"doubts": ["At charge 0 in cell 2, the film ends 0.11 eV lower in r²SCAN once the guest is taken out again, and that gain isn't counted.", "At charge +1 in cell 1, the film ends 0.11 eV lower in r²SCAN once the guest is taken out again, and that gain isn't counted.", "At charge +1 in cell 2, the film ends 0.11 eV lower in r²SCAN once the guest is taken out again, and that gain isn't counted.", "At charge +2 in cell 1, the film ends 0.11 eV lower in r²SCAN once the guest is taken out again, and that gain isn't counted.", "At charge +2 in cell 2, the film ends 0.11 eV lower in r²SCAN once the guest is taken out again, and that gain isn't counted."]}, "run_times": ["the guest's starting places, by geometry alone, 2 runs: 18 to 19 s each on 4 vCPUs (AMD EPYC 9755).", "relaxations with a learned potential, and not DFT, 16 runs (111 atoms): 5 to 25 s each on one shared H100.", "relaxations at each charge, in r²SCAN at the searches' cutoff, in our DFT code, 2 runs (111 atoms): 143 to 150 s each on one H100.", "relaxations at each charge, in r²SCAN at the searches' cutoff, in our DFT code, 9 runs (111 atoms): 492 to 1,919 s each on 4 vCPUs (AMD EPYC 9755).", "relaxations of the film with the guest taken out, in r²SCAN at the searches' cutoff, in our DFT code, 6 runs (110 atoms): 186 to 653 s each on 4 vCPUs (AMD EPYC 9755).", "single points in r²SCAN, with the search for lower states, in our DFT code, 6 runs (110 atoms): 77 to 239 s each on 8 vCPUs (AMD EPYC 9755).", "single points in r²SCAN, then r²SCAN+rVV10, then PBEsol, with the search for lower states, in our DFT code, 10 runs (110 to 111 atoms): 94 to 386 s each on 8 vCPUs (AMD EPYC, AMD EPYC 9755, Intel Xeon).", "single points in HSE06, then DD-PBE0, with the search for lower states, in our DFT code, 2 runs (110 atoms): 14 to 22 s each on one H200.", "single points in HSE06, then DD-PBE0, with the search for lower states, in our DFT code, 8 runs (111 atoms): 29 to 44 s each on one H100.", "the free atom in r²SCAN, in our DFT code (1 atoms): 465 s on 8 vCPUs (AMD EPYC).", "the free atom in r²SCAN+rVV10, in our DFT code (1 atoms): 400 s on 8 vCPUs (AMD EPYC).", "the free atom in PBEsol, in our DFT code (1 atoms): 123 s on 8 vCPUs (AMD EPYC).", "the free atom in HSE06, in our DFT code (1 atoms): 120 s on 8 vCPUs (AMD EPYC).", "the free atom in DD-PBE0, in our DFT code (1 atoms): 188 s on 8 vCPUs (AMD EPYC 9755).", "the guest's own crystal, relaxed in r²SCAN, in our DFT code (1 atoms): 10 s on 8 vCPUs (AMD EPYC).", "the guest's own crystal, relaxed in r²SCAN+rVV10, in our DFT code (1 atoms): 13 s on 8 vCPUs (AMD EPYC).", "the guest's own crystal, relaxed in PBEsol, in our DFT code (1 atoms): 11 s on 8 vCPUs (AMD EPYC)."]}